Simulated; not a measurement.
{"formula": "Sr3GeO5", "space_group": "P4/ncc", "property": "point defect", "of": {"defect": "O vacancy", "site": ["O", "4c", 0.25, 0.25, 0.2921]}, "method": {"name": "HSE06 supercell at one k-point, with the atoms held where r²SCAN left them after a search in PBEsol, and corrected for its size", "program": "VASP 6.6.1, with our DFT code for the band gap and the permittivities, and pydefect 0.10.1 for the correction", "known_error": "Seven anion vacancies' levels were 0.5 eV from measured ones on average."}, "notes": ["The remaining notes are on the crystal's structure and ground state.", "The gap in r²SCAN is typically 20 to 30% too narrow, by our tests."], "caution": "Some of these results are doubtful; see the notes after them.", "structure": {"origin_choice": 2, "cell": {"a": 7.074, "c": 11.116}, "sites": [["Sr", "4c", 0.25, 0.25, 0.0114], ["Sr", "8f", 0.0558, 0.9442, 0.25], ["Ge", "4b", 0.75, 0.25, 0], ["O", "4c", 0.25, 0.25, 0.2921], ["O", "16g", 0.0755, 0.663, 0.4023]], "relaxed_in": "r²SCAN", "starting_structure": "a calculated one from the Alexandria database"}, "values": {"host_band_gap_eV": 4.62, "stable_charges": [2, 1, 0], "further_charges_may_be_stable": true, "transition_levels": [{"charges": "+2/+1", "above_valence_band_eV": 2.88, "below_conduction_band_eV": 1.74}, {"charges": "+1/0", "above_valence_band_eV": 4.0, "below_conduction_band_eV": 0.62}]}, "ground_state": {"method": "r²SCAN", "program": "our DFT code", "energy_above_hull_meV_per_atom": 6, "magnetic_order": "none"}, "notes_on_the_results": {"notes": ["Charges from +2 to 0 were calculated, in a supercell of 72 atoms whose images lie 10.0 Å apart. There, at one mean-value k-point, away from Γ, VASP relaxed seven defect structures with PBEsol, and then, with r²SCAN, the best at each charge that the defect held. A relaxation stops, often at its first step in the second functional, once it is predicted to gain under 4 meV more in the first or 8 meV in the second, and that gain is counted. One that runs out of steps may have up to 50 meV left. The size correction (after Kumagai and Oba) uses a static permittivity of 11.0 to 14.0 by axis. Of two sites it is on the one that is lowest at a charge of +2, by 2.64 eV in PBEsol. Its other charges were started only there, and on another site its levels may differ.", "VASP then ran HSE06 on three of the defect's structures and on the perfect cell, with the atoms held. Those are the states that were stable in r²SCAN or might become so, and the hybrid hasn't tested any other charge. The valence-band top is the perfect cell's highest level, moved by r²SCAN's step from its k-point to the true top, and the gap of 4.6 eV is HSE06's by our DFT code.", "As the Fermi level rises through the gap, the defect's charge goes from +2 to +1, then 0. (+2/+1) lies 2.88 eV above the valence-band top and 1.74 eV below the conduction-band bottom. (+1/0) lies 4.00 eV above the valence-band top and 0.62 eV below the conduction-band bottom. No negative state was found to be stable in the gap.", "Counting from the valence-band top, the study from r²SCAN's energies, in the same gap, has (+2/+1) at 2.90 eV; (+1/0) at 4.08 eV.", "At a charge of +2, its 5 nearest Sr (at first 2.44 to 2.60 Å away) move about 0.3 Å outwards. At a charge of +1, with one unpaired electron and 57% of the atoms' spin on five Sr, its 5 nearest Sr (at first 2.44 to 2.60 Å away) move about 0.2 Å outwards. At a charge of 0, its 5 nearest Sr (at first 2.44 to 2.60 Å away) move about 0.15 Å outwards.", "No run was made at a negative charge, since the search stops where PBEsol shows no level of the defect's own for more electrons, so such a state isn't ruled out.", "HSE06 often makes so wide a gap too narrow, by a few tenths of an eV or, in the widest, by over 2 eV, so levels may lie further from one edge or both than is given, and one just inside the true gap may be missed."]}, "run_times": {"this_property": ["Our DFT code, r²SCAN single point (36 atoms, 16 k-points): 12 s on 4 vCPUs (Intel Xeon).", "Our DFT code, HSE06 single point with band energies (36 atoms, 18 k-points, bands at 1 k-point): 2.5 min on 16 vCPUs (Intel Xeon).", "Our DFT code, r²SCAN single point with band energies (36 atoms, 32 k-points, bands at 4 k-points): 21 s on 4 vCPUs (Intel Xeon).", "Our DFT code, r²SCAN DFPT Γ-point phonons, permittivity and Born charges with their ground state (36 atoms, 16 k-points, further k-points of its own for the field's response): 1.8 min on 16 vCPUs (AMD EPYC).", "pydefect, finite-size charge corrections, 9 runs: 2 s each on 4 vCPUs (Intel Xeon), summing to 18 s.", "Its runs, timed or not, include those on the perfect crystal, and the semilocal search for the defect's structures."]}}